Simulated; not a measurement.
{"formula": "Sr3Al4Si2", "space_group": "C2/m", "property": "orbital make-up of the electronic states", "method": {"name": "r²SCAN, with Löwdin's projections of the states", "program": "our DFT code", "known_error": "In our tests on 61 crystals, our DFT code and VASP agreed within 0.05 eV on a centre and 1 point on a share nine times in ten, but another choice of orbitals often changes a share by 10 to 60% of itself, and typically moves a centre by 0.1 eV, or by 0.3 for an early metal's d and 0.7 for a metal's p."}, "notes": ["Our DFT code projects the states on free atoms' orbitals, made orthogonal by Löwdin's method, and our own script averages over energy, so counts and shares are approximate.", "A shell's centre is the mean energy of the middle 80% of its filled states, over all its element's atoms, and its marks are the means around their 10% and 90% points. Its count includes its share of the bonds, so a formally empty shell has one too.", "Energies are from the Fermi level, and states are counted down to −17 eV. A shell may have gaps between its marks, so its centre is a mean and needn't be a level. Weight in a distant band can pull a mark far out, and the centre too.", "Densities of states are of both spins, and are converged to about 5%, except beside narrow peaks and in dips. Those at the Fermi level are averaged over about 0.1 eV, so beside a steep edge they take in its tail.", "The rest of the states lies in shells that aren't named, such as most elements' outer s, or in no orbital, as between the atoms. Most metals' empty p shells aren't projected on, so their neighbours' counts and shares take in part of that weight.", "The empty d shell of Sr is projected on for the shares, and not for the counts.", "The d shell of Sr is wide enough to take in part of the neighbours' states, so its weight at the Fermi level can be too high."], "values": {"filled_shells": {"Al 3p": {"electrons_per_atom": 2.6, "centre_eV": -2.44, "lower_mark_eV": -6.8, "upper_mark_eV": -0.5}, "Si 3p": {"electrons_per_atom": 3.5, "centre_eV": -2.73, "lower_mark_eV": -5.6, "upper_mark_eV": -1.2}}, "states_at_the_fermi_level_per_eV_per_atom": 0.32, "mean_states_per_eV_per_atom_in_ranges_from_the_fermi_level": {"−1.5 to 0 eV": 0.39, "−0.3 to 0 eV": 0.31, "0 to 0.3 eV": 0.32, "0 to 1.5 eV": 0.39}, "shares_at_the_fermi_level_percent": {"Sr 4d": 49, "Al 3p": 33, "Si 3p": 11, "the rest": 8}, "states_at_the_fermi_level_per_eV_per_atom_of_its_element": {"Sr 4d": 0.46, "Al 3p": 0.24, "Si 3p": 0.15}}, "structure": {"cell": {"a": 12.201, "b": 4.332, "c": 8.911, "beta": 95.47}, "sites": [["Sr", "2a", 0, 0, 0], ["Sr", "4i", 0.3315, 0, 0.3354], ["Al", "4i", 0.0527, 0, 0.3832], ["Al", "4i", 0.2739, 0, 0.9385], ["Si", "4i", 0.3865, 0, 0.7211]], "relaxed_in": "r²SCAN", "starting_structure": "a calculated one from the Alexandria database"}, "ground_state": {"method": "r²SCAN", "program": "our DFT code", "energy_above_hull_meV_per_atom": 8, "magnetic_order": "none"}, "notes_on_the_results": {"notes": ["Within 1.5 eV of the Fermi level the density of states, per eV and atom and averaged over about 0.1 eV, is highest (0.58) at −1.10 eV. Within 1.5 eV of the Fermi level it is lowest (0.27) at −1.45 eV."]}, "run_times": {"this_property": ["Our DFT code, r²SCAN single point with density of states, 2 runs (9 atoms, 324 k-points, 2,048-point k-mesh for the density of states): 32 to 33 s each on 16 vCPUs (AMD EPYC).", "Of these, the runs added for the analysis of the shells (methods run: r²SCAN) used 8.8 vCPU-minutes.", "Of these, the runs added for the analysis of the Fermi level (methods run: r²SCAN) used 8.5 vCPU-minutes.", "A calculation may also rest on runs that weren't added for it."]}}